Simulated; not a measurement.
{"material": "CuGa₂ on Ga₂AsSb(110)", "family": "metallic compounds on III–V and II–VI semiconductors", "design": {"semiconductor": "Ga2AsSb", "face": "(110)", "contact": "CuGa2"}, "name": "CuGa₂ on Ga₂AsSb(110)", "semiconductor": "Ga2AsSb", "semiconductor_face": "(110)", "contact": "CuGa2", "contact_structure": "relaxed from COD 1524302", "contact_space_group": "P4/mmm", "spin": "none, so any magnetic order is left out", "terminating_element": null, "segregated_element": null, "method": "Periodic cells of alternating semiconductor and contact, each with two interfaces and its own orientation of the contact, which takes the strain. The learned potential PET-MAD chose each cell's endings and arrangement. Our DFT code then relaxed all but the semiconductor's middle in r²SCAN (with that build's own PAW datasets, at 480 eV). That build's own runs of the bulk crystals set its energies and levels against tables of the crystals' lattices, energies of formation and HSE06 band edges. Those tables and the comparison with measurements were made beforehand, with older builds of our DFT code. A barrier joins r²SCAN's Fermi level to the bulk's HSE06 band edges through the electrostatic potential in that middle, with spin–orbit coupling in the valence edge. It and the interface energy are means of the cell's two interfaces. The interface energy is against the bulk semiconductor and the strained contact, whose strain energy is the learned potential's, at the chemical potentials given, which are in the middle of any range that is left free, and against the pure element for any added atoms. That with no reservoir has each cell at the potentials that favour it least, of those that the two crystals allow with the difference between the two mixed elements held as given. A relaxation has settled once its forces are under 0.12 eV/Å and the next step promises under 0.03 eV, or once they are under 0.35 eV/Å and two steps have gained under 0.03 eV.", "check_against_measurements": {"summary": "This method failed its comparison with measurements on such contacts. Against 47 published barriers of cleanly laid contacts on III–V crystals, nearly all pure metals and two on an antimony-covered face, it was 0.30 eV off (root mean square), and 0.19 eV too low on average. The difference between two contacts on one crystal was 0.22 eV off, which is worse than the 0.17 eV of predicting none, though the difference between two semiconductors under one metal did beat that. These compounds, the ordered alloys and interface energies are unchecked. So these values are this method's, and aren't known to be a real contact's.", "properties": {}}, "notes": ["arsenic's chemical potential is against its layers as r²SCAN relaxed them, which lie much further apart than in grey arsenic", "every interface is clean and at 0 K; the search lets the outer 3 to 4 Å of each crystal mix, which for a reactive metal can take up most or all of the contact, as that may be only 11 Å thick", "the search is short and can miss the lowest arrangement, and the barriers have no image lowering or band bending", "the k-mesh is shifted to leave out the zone's centre, so states at a band's very edge aren't sampled; a negative barrier means that the Fermi level lies in the band, and its size is rough", "VASP supplied the band edges' small steps from the k-mesh to the true extrema, and the spin–orbit shift", "the two mixed elements' chemical potentials differ as the energies of formation of GaAs and GaSb do, or as nearly as the contact allows", "Ga₂AsSb is an ordered crystal, which stands for the alloy with equal parts", "a parent compound's calculated gap is 0.2 to 0.4 eV too narrow, so this crystal's is probably narrower than the real alloy's"], "caution": "Some of these results are doubtful; see the notes after them.", "electron_barrier_eV": 0.25, "hole_barrier_eV": 0.16, "hse06_band_gap_eV": 0.41, "interface_energy_J_per_m2": 0.58, "interface_energy_with_no_reservoir_J_per_m2": 0.63, "values_are": "means over the cells", "cells_without_a_result": 0, "barrier_standard_error_eV": 0.07, "barrier_standard_error_is": "from the 0.14 eV by which such a contact's cells usually scatter", "chemical_potentials_against_the_elements_eV": {"Ga": -0.06, "As": -0.77, "Sb": -0.34, "Cu": -0.12}, "cells": [{"contact_face": "(100)", "contact_strains_percent": [2.8, -1.1], "area_angstrom2": 49.3, "formula": "As12Cu12Ga56Sb14", "electron_barrier_eV": 0.26, "hole_barrier_eV": 0.15, "interface_energy_J_per_m2": 0.5, "k_mesh": [4, 4, 1], "largest_force_eV_per_angstrom": 0.054, "relaxation_settled": true, "thickest_mixed_layer_angstrom": 0.0, "contact_atoms": 42, "contact_atoms_over_3.6_angstrom_from_the_semiconductors": 30, "structure_from_the_learned_potential": {"lattice_angstrom": [[0.0, 5.905, 0.0], [-8.351, 0.0, 0.0], [4.161, -0.005, 41.053]], "species": ["Ga", "Ga", "Ga", "Ga", "Ga", "Ga", "Cu", "Cu", "Cu", "Ga", "Ga", "Ga", "Ga", "Ga", "Ga", "Sb", "Ga", "Ga", "Sb", "As", "As", "Ga", "Ga", "Ga", "Ga", "Sb", "Sb", "As", "Ga", "As", "Ga", "Ga", "Sb", "Ga", "Sb", "As", "Ga", "As", "Ga", "Ga", "Sb", "Ga", "Sb", "As", "Ga", "As", "Ga", "Ga", "Sb", "Ga", "Sb", "As", "As", "Ga", "Ga", "Ga", "Ga", "Sb", "Sb", "As", "As", "Ga", "Ga", "Sb", "Ga", "Ga", "Sb", "Ga", "Ga", "Ga", "Ga", "Ga", "Ga", "Cu", "Cu", "Cu", "Ga", "Ga", "Ga", "Ga", "Ga", "Ga", "Cu", "Cu", "Cu", "Ga", "Ga", "Ga", "Ga", "Ga", "Ga", "Cu", "Cu", "Cu"], "cartesian_positions_angstrom": [[-4.871, 2.253, -16.762], [-7.626, 2.254, -16.758], [-2.073, 4.796, -16.759], [-2.075, 2.27, -16.673], [-7.651, 4.772, -16.604], [-4.847, 4.771, -16.604], [-6.249, 0.588, -15.287], [-0.669, 0.602, -15.288], [-3.476, 0.602, -15.286], [-4.85, 2.338, -14.004], [-7.662, 2.336, -13.994], [-2.073, 4.855, -13.988], [-2.08, 2.328, -13.874], [-7.647, 4.871, -13.749], [-4.854, 4.869, -13.751], [-6.256, 1.61, -11.587], [-8.287, 5.744, -11.463], [-4.229, 5.743, -11.466], [-2.081, 1.38, -11.417], [-8.333, 4.439, -9.358], [-4.183, 4.439, -9.36], [-6.258, 3.088, -9.413], [-2.082, 3.089, -9.411], [-8.35, 5.818, -7.288], [-4.172, 5.818, -7.289], [-6.26, 1.484, -7.331], [-2.085, 1.491, -7.32], [-4.176, 4.429, -5.22], [-6.264, 3.055, -5.22], [-8.351, 4.429, -5.22], [-2.088, 3.055, -5.22], [-4.176, 5.803, -3.132], [-6.264, 1.476, -3.132], [-8.351, 5.803, -3.132], [-2.088, 1.476, -3.132], [-4.176, 4.429, -1.044], [-6.264, 3.055, -1.044], [-8.351, 4.429, -1.044], [-2.088, 3.055, -1.044], [-4.176, 5.803, 1.044], [-6.264, 1.476, 1.044], [-8.351, 5.803, 1.044], [-2.088, 1.476, 1.044], [-4.176, 4.429, 3.132], [-6.264, 3.055, 3.132], [-8.351, 4.429, 3.132], [-2.088, 3.055, 3.132], [-4.176, 5.803, 5.22], [-6.264, 1.476, 5.22], [-8.351, 5.803, 5.22], [-2.088, 1.476, 5.22], [-4.177, 4.421, 7.296], [-0.003, 4.421, 7.296], [-6.265, 3.05, 7.309], [-2.09, 3.042, 7.322], [-8.353, 5.804, 9.367], [-4.184, 5.805, 9.367], [-6.268, 1.482, 9.407], [-2.092, 1.468, 9.426], [-4.169, 4.427, 11.443], [-0.018, 4.425, 11.442], [-6.269, 3.08, 11.499], [-2.094, 3.078, 11.503], [-6.27, 1.371, 13.503], [-0.062, 5.734, 13.544], [-4.128, 5.732, 13.548], [-2.094, 1.596, 13.674], [-0.681, 4.864, 15.828], [-3.481, 4.86, 15.831], [-6.263, 2.312, 15.959], [-6.258, 4.839, 16.087], [-0.679, 2.33, 16.081], [-3.499, 2.326, 16.084], [-2.082, 0.579, 17.37], [-7.666, 0.594, 17.373], [-4.853, 0.593, 17.376], [-0.683, 4.763, 18.688], [-3.485, 4.764, 18.691], [-6.262, 2.262, 18.758], [-6.26, 4.788, 18.851], [-3.462, 2.246, 18.845], [-0.708, 2.246, 18.844], [-7.664, 0.55, 20.16], [-2.084, 0.509, 20.146], [-4.856, 0.549, 20.162], [-6.262, 4.772, 21.57], [-0.698, 4.747, 21.569], [-3.473, 4.747, 21.57], [-6.263, 2.237, 21.57], [-0.7, 2.213, 21.569], [-3.475, 2.214, 21.57], [-7.666, 0.55, 22.979], [-2.087, 0.508, 22.993], [-4.859, 0.55, 22.979]]}, "structure_relaxed_in_r2scan": {"lattice_angstrom": [[0.0, 5.905, 0.0], [-8.351, 0.0, 0.0], [4.162, 0.01, 41.104]], "species": ["Ga", "Ga", "Ga", "Ga", "Ga", "Ga", "Cu", "Cu", "Cu", "Ga", "Ga", "Ga", "Ga", "Ga", "Ga", "Sb", "Ga", "Ga", "Sb", "As", "As", "Ga", "Ga", "Ga", "Ga", "Sb", "Sb", "As", "Ga", "As", "Ga", "Ga", "Sb", "Ga", "Sb", "As", "Ga", "As", "Ga", "Ga", "Sb", "Ga", "Sb", "As", "Ga", "As", "Ga", "Ga", "Sb", "Ga", "Sb", "As", "As", "Ga", "Ga", "Ga", "Ga", "Sb", "Sb", "As", "As", "Ga", "Ga", "Sb", "Ga", "Ga", "Sb", "Ga", "Ga", "Ga", "Ga", "Ga", "Ga", "Cu", "Cu", "Cu", "Ga", "Ga", "Ga", "Ga", "Ga", "Ga", "Cu", "Cu", "Cu", "Ga", "Ga", "Ga", "Ga", "Ga", "Ga", "Cu", "Cu", "Cu"], "cartesian_positions_angstrom": [[-4.866, 2.224, -16.782], [-7.631, 2.224, -16.78], [-2.073, 4.804, -16.768], [-2.073, 2.229, -16.654], [-7.64, 4.768, -16.593], [-4.856, 4.769, -16.592], [-6.249, 0.593, -15.285], [-0.66, 0.579, -15.289], [-3.486, 0.58, -15.287], [-4.862, 2.363, -14.03], [-7.643, 2.362, -14.028], [-2.071, 4.782, -14.036], [-2.075, 2.274, -13.87], [-7.649, 4.872, -13.752], [-4.848, 4.872, -13.75], [-6.258, 1.647, -11.58], [-8.266, 5.754, -11.46], [-4.25, 5.756, -11.457], [-2.082, 1.372, -11.403], [-8.334, 4.45, -9.355], [-4.184, 4.45, -9.354], [-6.26, 3.098, -9.394], [-2.083, 3.106, -9.422], [-8.355, 5.822, -7.285], [-4.167, 5.822, -7.285], [-6.261, 1.48, -7.328], [-2.085, 1.505, -7.331], [-4.176, 4.429, -5.22], [-6.264, 3.055, -5.22], [-8.351, 4.429, -5.22], [-2.088, 3.055, -5.22], [-4.176, 5.803, -3.132], [-6.264, 1.476, -3.132], [-8.351, 5.803, -3.132], [-2.088, 1.476, -3.132], [-4.176, 4.429, -1.044], [-6.264, 3.055, -1.044], [-8.351, 4.429, -1.044], [-2.088, 3.055, -1.044], [-4.176, 5.803, 1.044], [-6.264, 1.476, 1.044], [-8.351, 5.803, 1.044], [-2.088, 1.476, 1.044], [-4.176, 4.429, 3.132], [-6.264, 3.055, 3.132], [-8.351, 4.429, 3.132], [-2.088, 3.055, 3.132], [-4.176, 5.803, 5.22], [-6.264, 1.476, 5.22], [-8.351, 5.803, 5.22], [-2.088, 1.476, 5.22], [-4.178, 4.425, 7.294], [-0.0, 4.425, 7.294], [-6.265, 3.052, 7.311], [-2.089, 3.046, 7.324], [-8.345, 5.812, 9.363], [-4.186, 5.813, 9.363], [-6.266, 1.498, 9.418], [-2.09, 1.467, 9.422], [-4.166, 4.444, 11.436], [-0.015, 4.443, 11.436], [-6.266, 3.1, 11.507], [-2.091, 3.094, 11.48], [-6.265, 1.366, 13.485], [-0.082, 5.75, 13.538], [-4.098, 5.747, 13.541], [-2.09, 1.641, 13.663], [-0.682, 4.868, 15.831], [-3.484, 4.866, 15.832], [-6.261, 2.272, 15.949], [-6.258, 4.779, 16.118], [-0.696, 2.36, 16.108], [-3.478, 2.358, 16.106], [-2.084, 0.59, 17.363], [-7.672, 0.578, 17.366], [-4.847, 0.578, 17.366], [-0.692, 4.769, 18.67], [-3.476, 4.769, 18.672], [-6.26, 2.232, 18.728], [-6.259, 4.805, 18.848], [-3.466, 2.226, 18.854], [-0.702, 2.226, 18.856], [-7.668, 0.523, 20.176], [-2.084, 0.511, 20.155], [-4.852, 0.523, 20.176], [-6.261, 4.767, 21.59], [-0.727, 4.754, 21.589], [-3.443, 4.754, 21.59], [-6.26, 2.193, 21.587], [-0.672, 2.201, 21.588], [-3.499, 2.201, 21.588], [-7.669, 0.526, 23.0], [-2.085, 0.514, 23.022], [-4.853, 0.526, 23.0]]}}, {"contact_face": "(001)", "contact_strains_percent": [4.9, -1.1], "area_angstrom2": 49.3, "formula": "As12Cu18Ga62Sb14", "electron_barrier_eV": 0.13, "hole_barrier_eV": 0.28, "interface_energy_J_per_m2": 0.53, "k_mesh": [4, 4, 1], "largest_force_eV_per_angstrom": 0.061, "relaxation_settled": true, "thickest_mixed_layer_angstrom": 0.0, "contact_atoms": 54, "contact_atoms_over_3.6_angstrom_from_the_semiconductors": 42, "structure_from_the_learned_potential": {"lattice_angstrom": [[0.0, 5.905, 0.0], [-8.351, 0.0, 0.0], [-1.416, -2.976, 44.452]], "species": ["Ga", "Ga", "Ga", "Ga", "Ga", "Ga", "Cu", "Cu", "Cu", "Cu", "Cu", "Cu", "Ga", "Ga", "Ga", "Ga", "Ga", "Ga", "Sb", "Ga", "Ga", "Sb", "As", "As", "Ga", "Ga", "Ga", "Ga", "Sb", "Sb", "As", "Ga", "As", "Ga", "Ga", "Sb", "Ga", "Sb", "As", "Ga", "As", "Ga", "Ga", "Sb", "Ga", "Sb", "As", "Ga", "As", "Ga", "Ga", "Sb", "Ga", "Sb", "As", "As", "Ga", "Ga", "Ga", "Ga", "Sb", "Sb", "As", "As", "Ga", "Ga", "Sb", "Ga", "Ga", "Sb", "Ga", "Ga", "Ga", "Ga", "Ga", "Ga", "Cu", "Cu", "Cu", "Cu", "Cu", "Cu", "Ga", "Ga", "Ga", "Ga", "Ga", "Ga", "Ga", "Ga", "Ga", "Ga", "Ga", "Ga", "Cu", "Cu", "Cu", "Cu", "Cu", "Cu", "Ga", "Ga", "Ga", "Ga", "Ga", "Ga"], "cartesian_positions_angstrom": [[-7.655, 4.983, -17.131], [-4.855, 4.983, -17.127], [-2.086, 4.983, -17.106], [-4.901, 2.013, -17.088], [-2.076, 2.017, -17.095], [-7.617, 2.013, -17.088], [-0.666, 3.529, -15.54], [-3.497, 3.512, -15.537], [-0.678, 0.519, -15.508], [-3.483, 0.538, -15.507], [-6.259, 3.626, -15.487], [-6.258, 0.426, -15.475], [-7.634, 2.027, -14.029], [-4.888, 2.028, -14.027], [-2.086, 4.977, -13.932], [-2.075, 2.099, -13.954], [-4.822, 4.899, -13.768], [-7.698, 4.9, -13.763], [-6.258, 1.666, -11.567], [-4.262, 5.718, -11.465], [-8.256, 5.72, -11.46], [-2.083, 1.361, -11.436], [-4.18, 4.437, -9.356], [0.015, 4.437, -9.354], [-2.083, 3.082, -9.427], [-6.258, 3.104, -9.372], [-0.007, 5.819, -7.281], [-4.165, 5.819, -7.282], [-6.261, 1.47, -7.326], [-2.086, 1.495, -7.329], [-4.176, 4.429, -5.22], [-6.264, 3.055, -5.22], [-8.351, 4.429, -5.22], [-2.088, 3.055, -5.22], [-4.176, 5.803, -3.132], [-6.264, 1.476, -3.132], [-8.351, 5.803, -3.132], [-2.088, 1.476, -3.132], [-4.176, 4.429, -1.044], [-6.264, 3.055, -1.044], [-8.351, 4.429, -1.044], [-2.088, 3.055, -1.044], [-4.176, 5.803, 1.044], [-6.264, 1.476, 1.044], [-8.351, 5.803, 1.044], [-2.088, 1.476, 1.044], [-4.176, 4.429, 3.132], [-6.264, 3.055, 3.132], [-8.351, 4.429, 3.132], [-2.088, 3.055, 3.132], [-4.176, 5.803, 5.22], [-6.264, 1.476, 5.22], [-8.351, 5.803, 5.22], [-2.088, 1.476, 5.22], [-4.18, 4.419, 7.296], [-0.004, 4.419, 7.296], [-6.268, 3.049, 7.31], [-2.092, 3.042, 7.32], [-4.195, 5.804, 9.358], [0.002, 5.805, 9.358], [-6.272, 1.485, 9.417], [-2.096, 1.454, 9.419], [-4.177, 4.423, 11.436], [-0.022, 4.423, 11.436], [-2.099, 3.092, 11.462], [-6.276, 3.075, 11.515], [-6.276, 1.352, 13.522], [-4.103, 5.705, 13.543], [-0.096, 5.705, 13.545], [-2.1, 1.648, 13.654], [-0.682, 4.874, 15.836], [-3.537, 4.876, 15.841], [-6.28, 4.951, 15.968], [-6.294, 2.062, 16.048], [-3.482, 1.998, 16.108], [-0.722, 1.997, 16.119], [-2.108, 0.405, 17.559], [-2.108, 3.594, 17.565], [-4.882, 0.494, 17.581], [-7.69, 0.465, 17.585], [-4.875, 3.503, 17.601], [-7.698, 3.533, 17.608], [-6.296, 1.994, 19.156], [-0.743, 1.991, 19.159], [-3.476, 1.99, 19.16], [-3.515, 4.954, 19.206], [-6.281, 4.958, 19.191], [-0.722, 4.956, 19.217], [-0.724, 4.953, 21.692], [-6.278, 4.954, 21.668], [-3.494, 4.954, 21.69], [-0.707, 2.001, 21.654], [-6.286, 2.002, 21.659], [-3.504, 2.001, 21.648], [-7.672, 3.492, 23.263], [-4.892, 3.475, 23.262], [-2.111, 3.459, 23.264], [-7.672, 0.513, 23.262], [-4.892, 0.531, 23.262], [-2.111, 0.546, 23.264], [-0.727, 4.955, 24.868], [-6.279, 4.955, 24.875], [-3.5, 4.956, 24.858], [-0.708, 2.002, 24.844], [-6.291, 2.002, 24.843], [-3.506, 2.003, 24.867]]}, "structure_relaxed_in_r2scan": {"lattice_angstrom": [[0.0, 5.905, 0.0], [-8.351, 0.0, 0.0], [-1.371, -2.97, 44.37]], "species": ["Ga", "Ga", "Ga", "Ga", "Ga", "Ga", "Cu", "Cu", "Cu", "Cu", "Cu", "Cu", "Ga", "Ga", "Ga", "Ga", "Ga", "Ga", "Sb", "Ga", "Ga", "Sb", "As", "As", "Ga", "Ga", "Ga", "Ga", "Sb", "Sb", "As", "Ga", "As", "Ga", "Ga", "Sb", "Ga", "Sb", "As", "Ga", "As", "Ga", "Ga", "Sb", "Ga", "Sb", "As", "Ga", "As", "Ga", "Ga", "Sb", "Ga", "Sb", "As", "As", "Ga", "Ga", "Ga", "Ga", "Sb", "Sb", "As", "As", "Ga", "Ga", "Sb", "Ga", "Ga", "Sb", "Ga", "Ga", "Ga", "Ga", "Ga", "Ga", "Cu", "Cu", "Cu", "Cu", "Cu", "Cu", "Ga", "Ga", "Ga", "Ga", "Ga", "Ga", "Ga", "Ga", "Ga", "Ga", "Ga", "Ga", "Cu", "Cu", "Cu", "Cu", "Cu", "Cu", "Ga", "Ga", "Ga", "Ga", "Ga", "Ga"], "cartesian_positions_angstrom": [[-7.672, 5.002, -17.094], [-4.874, 5.008, -17.112], [-2.087, 5.005, -17.082], [-4.902, 1.995, -17.063], [-2.1, 1.997, -17.071], [-7.624, 1.992, -17.072], [-0.675, 3.503, -15.576], [-3.509, 3.522, -15.583], [-0.684, 0.532, -15.476], [-3.504, 0.518, -15.481], [-6.266, 3.608, -15.527], [-6.266, 0.436, -15.46], [-7.624, 2.053, -14.043], [-4.897, 2.058, -14.042], [-2.09, 4.932, -13.985], [-2.097, 2.115, -13.972], [-4.817, 4.872, -13.802], [-7.713, 4.87, -13.795], [-6.235, 1.681, -11.573], [-4.26, 5.703, -11.481], [-8.212, 5.71, -11.475], [-2.063, 1.346, -11.449], [-4.164, 4.441, -9.355], [0.022, 4.441, -9.353], [-2.071, 3.081, -9.454], [-6.246, 3.112, -9.37], [-0.005, 5.82, -7.286], [-4.154, 5.82, -7.286], [-6.255, 1.471, -7.326], [-2.079, 1.507, -7.336], [-4.176, 4.429, -5.22], [-6.264, 3.055, -5.22], [-8.351, 4.429, -5.22], [-2.088, 3.055, -5.22], [-4.176, 5.803, -3.132], [-6.264, 1.476, -3.132], [-8.351, 5.803, -3.132], [-2.088, 1.476, -3.132], [-4.176, 4.429, -1.044], [-6.264, 3.055, -1.044], [-8.351, 4.429, -1.044], [-2.088, 3.055, -1.044], [-4.176, 5.803, 1.044], [-6.264, 1.476, 1.044], [-8.351, 5.803, 1.044], [-2.088, 1.476, 1.044], [-4.176, 4.429, 3.132], [-6.264, 3.055, 3.132], [-8.351, 4.429, 3.132], [-2.088, 3.055, 3.132], [-4.176, 5.803, 5.22], [-6.264, 1.476, 5.22], [-8.351, 5.803, 5.22], [-2.088, 1.476, 5.22], [-4.181, 4.425, 7.297], [-0.005, 4.426, 7.296], [-6.269, 3.053, 7.313], [-2.093, 3.045, 7.324], [-4.204, 5.811, 9.366], [0.002, 5.81, 9.365], [-6.277, 1.501, 9.426], [-2.1, 1.459, 9.423], [-4.194, 4.435, 11.438], [-0.029, 4.435, 11.436], [-2.112, 3.104, 11.465], [-6.287, 3.074, 11.543], [-6.298, 1.335, 13.536], [-4.102, 5.69, 13.569], [-0.144, 5.694, 13.564], [-2.126, 1.668, 13.668], [-0.659, 4.846, 15.882], [-3.549, 4.852, 15.89], [-6.278, 4.909, 16.066], [-6.274, 2.086, 16.066], [-3.472, 2.035, 16.137], [-0.742, 2.031, 16.14], [-2.102, 0.416, 17.557], [-2.105, 3.586, 17.622], [-4.865, 0.491, 17.573], [-7.688, 0.501, 17.57], [-4.862, 3.504, 17.673], [-7.693, 3.489, 17.667], [-6.271, 1.975, 19.162], [-0.741, 1.974, 19.165], [-3.472, 1.973, 19.159], [-3.496, 4.986, 19.208], [-6.282, 4.985, 19.181], [-0.7, 4.979, 19.193], [-0.723, 4.952, 21.687], [-6.264, 4.957, 21.66], [-3.48, 4.962, 21.693], [-0.691, 1.997, 21.654], [-6.28, 2.0, 21.683], [-3.498, 2.0, 21.662], [-7.667, 3.503, 23.233], [-4.876, 3.475, 23.233], [-2.096, 3.457, 23.24], [-7.665, 0.507, 23.232], [-4.884, 0.524, 23.24], [-2.094, 0.553, 23.24], [-0.72, 4.95, 24.815], [-6.265, 4.954, 24.807], [-3.482, 4.953, 24.786], [-0.687, 1.999, 24.787], [-6.283, 2.01, 24.778], [-3.5, 2.006, 24.813]]}}, {"contact_face": "(001)", "contact_strains_percent": [4.9, -1.1], "area_angstrom2": 98.6, "formula": "As28Cu24Ga120Sb28", "electron_barrier_eV": 0.36, "hole_barrier_eV": 0.05, "interface_energy_J_per_m2": 0.59, "k_mesh": [4, 2, 1], "largest_force_eV_per_angstrom": 0.031, "relaxation_settled": true, "thickest_mixed_layer_angstrom": 0.0, "contact_atoms": 88, "contact_atoms_over_3.6_angstrom_from_the_semiconductors": 72, "structure_from_the_learned_potential": {"lattice_angstrom": [[8.351, 0.0, 0.0], [0.0, 11.811, 0.0], [-2.112, 0.996, 44.435]], "species": ["Ga", "Ga", "Ga", "Ga", "Ga", "Ga", "Ga", "Ga", "Ga", "Ga", "Ga", "Ga", "Ga", "Ga", "Ga", "Ga", "Ga", "Ga", "Ga", "Ga", "Ga", "Ga", "Ga", "Ga", "As", "As", "As", "As", "Ga", "Ga", "Ga", "Ga", "Sb", "Sb", "Sb", "Sb", "As", "As", "As", "As", "Ga", "Ga", "Ga", "Ga", "Ga", "Ga", "Ga", "Ga", "Sb", "Sb", "Sb", "Sb", "As", "Ga", "As", "Ga", "As", "Ga", "As", "Ga", "Ga", "Sb", "Ga", "Sb", "Ga", "Sb", "Ga", "Sb", "As", "Ga", "As", "Ga", "As", "Ga", "As", "Ga", "Ga", "Sb", "Ga", "Sb", "Ga", "Sb", "Ga", "Sb", "As", "Ga", "As", "Ga", "As", "Ga", "As", "Ga", "Ga", "Sb", "Ga", "Sb", "Ga", "Sb", "Ga", "Sb", "As", "As", "As", "As", "Ga", "Ga", "Ga", "Ga", "Ga", "Ga", "Ga", "Ga", "Sb", "Sb", "Sb", "Sb", "As", "As", "As", "As", "Ga", "Ga", "Ga", "Ga", "Ga", "Ga", "Ga", "Ga", "Sb", "Sb", "Sb", "Sb", "Ga", "Ga", "Ga", "Ga", "Ga", "Ga", "Ga", "Ga", "Ga", "Ga", "Ga", "Ga", "Ga", "Ga", "Ga", "Ga", "Ga", "Ga", "Ga", "Ga", "Cu", "Cu", "Cu", "Cu", "Cu", "Cu", "Cu", "Cu", "Cu", "Cu", "Cu", "Cu", "Ga", "Ga", "Ga", "Ga", "Ga", "Ga", "Ga", "Ga", "Ga", "Ga", "Ga", "Ga", "Ga", "Ga", "Ga", "Ga", "Ga", "Ga", "Ga", "Ga", "Ga", "Ga", "Ga", "Ga", "Cu", "Cu", "Cu", "Cu", "Cu", "Cu", "Cu", "Cu", "Cu", "Cu", "Cu", "Cu"], "cartesian_positions_angstrom": [[3.087, 0.611, -17.751], [5.274, 6.513, -17.747], [1.099, 6.513, -17.747], [7.263, 0.611, -17.751], [5.353, 2.638, -17.671], [1.177, 2.638, -17.671], [3.0, 8.543, -17.672], [7.175, 8.543, -17.672], [7.482, 4.5, -17.576], [0.871, 10.408, -17.573], [3.306, 4.5, -17.576], [5.047, 10.407, -17.573], [6.265, 1.545, -15.543], [2.089, 1.545, -15.543], [6.273, 7.457, -15.538], [2.097, 7.457, -15.538], [0.2, 11.775, -15.473], [4.376, 11.775, -15.473], [8.155, 5.868, -15.478], [3.979, 5.868, -15.478], [6.055, 8.966, -13.65], [6.488, 3.056, -13.655], [2.312, 3.056, -13.655], [1.88, 8.966, -13.65], [8.164, 10.34, -13.511], [0.203, 4.432, -13.516], [4.379, 4.432, -13.516], [3.988, 10.34, -13.511], [4.219, 5.819, -11.461], [0.043, 5.819, -11.461], [8.32, 11.726, -11.457], [4.144, 11.726, -11.457], [6.289, 7.408, -11.52], [2.074, 1.504, -11.52], [2.114, 7.408, -11.52], [6.25, 1.504, -11.52], [4.169, 4.436, -9.383], [8.344, 4.436, -9.383], [4.192, 10.34, -9.382], [0.016, 10.34, -9.382], [2.079, 3.057, -9.414], [2.106, 8.961, -9.414], [6.255, 3.057, -9.414], [6.282, 8.961, -9.413], [4.179, 11.712, -7.305], [0.004, 11.712, -7.305], [8.351, 5.806, -7.305], [4.175, 5.806, -7.305], [2.089, 7.386, -7.311], [2.09, 1.481, -7.312], [6.266, 1.481, -7.312], [6.265, 7.386, -7.311], [0.0, 10.334, -5.22], [6.264, 8.96, -5.22], [0.0, 4.429, -5.22], [6.264, 3.055, -5.22], [4.176, 10.334, -5.22], [2.088, 8.96, -5.22], [4.176, 4.429, -5.22], [2.088, 3.055, -5.22], [0.0, 11.708, -3.132], [6.264, 7.381, -3.132], [0.0, 5.803, -3.132], [6.264, 1.476, -3.132], [4.176, 11.708, -3.132], [2.088, 7.381, -3.132], [4.176, 5.803, -3.132], [2.088, 1.476, -3.132], [0.0, 10.334, -1.044], [6.264, 8.96, -1.044], [0.0, 4.429, -1.044], [6.264, 3.055, -1.044], [4.176, 10.334, -1.044], [2.088, 8.96, -1.044], [4.176, 4.429, -1.044], [2.088, 3.055, -1.044], [0.0, 11.708, 1.044], [6.264, 7.381, 1.044], [0.0, 5.803, 1.044], [6.264, 1.476, 1.044], [4.176, 11.708, 1.044], [2.088, 7.381, 1.044], [4.176, 5.803, 1.044], [2.088, 1.476, 1.044], [0.0, 10.334, 3.132], [6.264, 8.96, 3.132], [0.0, 4.429, 3.132], [6.264, 3.055, 3.132], [4.176, 10.334, 3.132], [2.088, 8.96, 3.132], [4.176, 4.429, 3.132], [2.088, 3.055, 3.132], [0.0, 11.708, 5.22], [6.264, 7.381, 5.22], [0.0, 5.803, 5.22], [6.264, 1.476, 5.22], [4.176, 11.708, 5.22], [2.088, 7.381, 5.22], [4.176, 5.803, 5.22], [2.088, 1.476, 5.22], [8.348, 10.33, 7.296], [4.174, 4.425, 7.296], [4.173, 10.33, 7.296], [-0.002, 4.425, 7.296], [6.262, 8.953, 7.314], [2.087, 8.953, 7.314], [6.261, 3.048, 7.314], [2.085, 3.048, 7.314], [4.18, 5.804, 9.375], [0.005, 5.804, 9.375], [8.336, 11.707, 9.376], [4.16, 11.707, 9.376], [6.27, 7.384, 9.412], [2.095, 7.384, 9.412], [6.247, 1.477, 9.413], [2.071, 1.477, 9.412], [4.162, 4.44, 11.452], [8.337, 4.44, 11.452], [0.0, 10.346, 11.454], [4.176, 10.346, 11.454], [6.268, 3.063, 11.511], [2.092, 3.063, 11.511], [2.07, 8.968, 11.513], [6.245, 8.968, 11.513], [3.938, 5.775, 13.541], [8.114, 5.775, 13.541], [0.22, 11.681, 13.545], [4.396, 11.681, 13.545], [6.473, 1.462, 13.592], [2.298, 1.462, 13.592], [1.861, 7.365, 13.592], [6.037, 7.365, 13.592], [4.154, 4.454, 15.597], [-0.022, 4.454, 15.597], [8.341, 10.363, 15.601], [4.165, 10.363, 15.601], [6.048, 2.896, 15.735], [1.872, 2.896, 15.735], [2.27, 8.802, 15.733], [6.446, 8.802, 15.733], [5.048, 5.598, 17.736], [0.872, 5.598, 17.737], [7.436, 11.506, 17.739], [3.26, 11.505, 17.739], [7.115, 7.442, 17.769], [5.368, 1.537, 17.771], [1.192, 1.537, 17.771], [2.939, 7.442, 17.768], [0.976, 9.482, 17.898], [5.152, 9.482, 17.898], [3.162, 3.581, 17.901], [7.338, 3.581, 17.901], [3.082, 9.501, 19.459], [7.258, 9.501, 19.458], [5.45, 11.468, 19.469], [3.376, 1.596, 19.456], [1.274, 11.468, 19.469], [7.552, 1.596, 19.456], [5.226, 3.591, 19.46], [2.849, 5.566, 19.469], [1.05, 3.591, 19.46], [7.025, 5.566, 19.469], [4.923, 7.5, 19.455], [0.748, 7.5, 19.455], [2.899, 7.535, 21.035], [7.075, 7.535, 21.035], [5.176, 9.486, 21.054], [3.299, 11.458, 21.045], [1.0, 9.486, 21.054], [7.474, 11.458, 21.045], [5.398, 1.628, 21.036], [3.122, 3.582, 21.054], [1.222, 1.628, 21.036], [7.298, 3.582, 21.054], [4.999, 5.551, 21.045], [0.823, 5.551, 21.045], [3.156, 7.535, 23.522], [7.332, 7.535, 23.522], [5.024, 9.489, 23.551], [2.908, 11.473, 23.508], [0.848, 9.489, 23.551], [7.084, 11.473, 23.508], [5.16, 1.626, 23.523], [3.293, 3.582, 23.55], [0.984, 1.626, 23.523], [7.469, 3.582, 23.55], [5.407, 5.571, 23.506], [1.231, 5.571, 23.506], [2.879, 9.531, 25.102], [7.054, 9.531, 25.102], [4.925, 11.465, 25.114], [3.044, 1.595, 25.112], [0.75, 11.465, 25.114], [7.22, 1.595, 25.112], [5.432, 3.628, 25.096], [3.382, 5.56, 25.11], [1.257, 3.628, 25.096], [7.558, 5.56, 25.11], [5.268, 7.5, 25.112], [1.092, 7.5, 25.112]]}, "structure_relaxed_in_r2scan": {"lattice_angstrom": [[8.351, 0.0, 0.0], [0.0, 11.811, 0.0], [-2.114, 1.024, 44.401]], "species": ["Ga", "Ga", "Ga", "Ga", "Ga", "Ga", "Ga", "Ga", "Ga", "Ga", "Ga", "Ga", "Ga", "Ga", "Ga", "Ga", "Ga", "Ga", "Ga", "Ga", "Ga", "Ga", "Ga", "Ga", "As", "As", "As", "As", "Ga", "Ga", "Ga", "Ga", "Sb", "Sb", "Sb", "Sb", "As", "As", "As", "As", "Ga", "Ga", "Ga", "Ga", "Ga", "Ga", "Ga", "Ga", "Sb", "Sb", "Sb", "Sb", "As", "Ga", "As", "Ga", "As", "Ga", "As", "Ga", "Ga", "Sb", "Ga", "Sb", "Ga", "Sb", "Ga", "Sb", "As", "Ga", "As", "Ga", "As", "Ga", "As", "Ga", "Ga", "Sb", "Ga", "Sb", "Ga", "Sb", "Ga", "Sb", "As", "Ga", "As", "Ga", "As", "Ga", "As", "Ga", "Ga", "Sb", "Ga", "Sb", "Ga", "Sb", "Ga", "Sb", "As", "As", "As", "As", "Ga", "Ga", "Ga", "Ga", "Ga", "Ga", "Ga", "Ga", "Sb", "Sb", "Sb", "Sb", "As", "As", "As", "As", "Ga", "Ga", "Ga", "Ga", "Ga", "Ga", "Ga", "Ga", "Sb", "Sb", "Sb", "Sb", "Ga", "Ga", "Ga", "Ga", "Ga", "Ga", "Ga", "Ga", "Ga", "Ga", "Ga", "Ga", "Ga", "Ga", "Ga", "Ga", "Ga", "Ga", "Ga", "Ga", "Cu", "Cu", "Cu", "Cu", "Cu", "Cu", "Cu", "Cu", "Cu", "Cu", "Cu", "Cu", "Ga", "Ga", "Ga", "Ga", "Ga", "Ga", "Ga", "Ga", "Ga", "Ga", "Ga", "Ga", "Ga", "Ga", "Ga", "Ga", "Ga", "Ga", "Ga", "Ga", "Ga", "Ga", "Ga", "Ga", "Cu", "Cu", "Cu", "Cu", "Cu", "Cu", "Cu", "Cu", "Cu", "Cu", "Cu", "Cu"], "cartesian_positions_angstrom": [[3.059, 0.59, -17.78], [5.303, 6.493, -17.779], [1.128, 6.493, -17.779], [7.235, 0.59, -17.78], [5.367, 2.647, -17.689], [1.192, 2.646, -17.689], [2.994, 8.552, -17.69], [7.17, 8.552, -17.69], [7.522, 4.497, -17.569], [0.837, 10.403, -17.57], [3.346, 4.497, -17.569], [5.013, 10.403, -17.57], [6.257, 1.559, -15.578], [2.081, 1.559, -15.578], [6.279, 7.467, -15.578], [2.103, 7.467, -15.578], [0.154, 11.772, -15.484], [4.33, 11.772, -15.484], [8.205, 5.867, -15.484], [4.029, 5.867, -15.484], [6.044, 8.959, -13.651], [6.494, 3.052, -13.652], [2.318, 3.052, -13.652], [1.868, 8.959, -13.651], [8.152, 10.341, -13.504], [0.209, 4.435, -13.505], [4.385, 4.435, -13.505], [3.977, 10.341, -13.504], [4.214, 5.821, -11.438], [0.038, 5.821, -11.438], [8.322, 11.727, -11.437], [4.146, 11.727, -11.437], [6.284, 7.403, -11.519], [2.076, 1.498, -11.519], [2.108, 7.403, -11.519], [6.252, 1.498, -11.519], [4.166, 4.436, -9.375], [8.342, 4.436, -9.375], [4.191, 10.34, -9.374], [0.015, 10.34, -9.374], [2.076, 3.062, -9.412], [2.106, 8.967, -9.412], [6.252, 3.062, -9.412], [6.281, 8.967, -9.412], [4.181, 11.717, -7.297], [0.005, 11.717, -7.297], [8.35, 5.812, -7.297], [4.174, 5.812, -7.297], [2.088, 7.388, -7.316], [2.091, 1.483, -7.316], [6.267, 1.483, -7.316], [6.263, 7.388, -7.316], [0.0, 10.334, -5.22], [6.264, 8.96, -5.22], [0.0, 4.429, -5.22], [6.264, 3.055, -5.22], [4.176, 10.334, -5.22], [2.088, 8.96, -5.22], [4.176, 4.429, -5.22], [2.088, 3.055, -5.22], [0.0, 11.708, -3.132], [6.264, 7.381, -3.132], [0.0, 5.803, -3.132], [6.264, 1.476, -3.132], [4.176, 11.708, -3.132], [2.088, 7.381, -3.132], [4.176, 5.803, -3.132], [2.088, 1.476, -3.132], [0.0, 10.334, -1.044], [6.264, 8.96, -1.044], [0.0, 4.429, -1.044], [6.264, 3.055, -1.044], [4.176, 10.334, -1.044], [2.088, 8.96, -1.044], [4.176, 4.429, -1.044], [2.088, 3.055, -1.044], [0.0, 11.708, 1.044], [6.264, 7.381, 1.044], [0.0, 5.803, 1.044], [6.264, 1.476, 1.044], [4.176, 11.708, 1.044], [2.088, 7.381, 1.044], [4.176, 5.803, 1.044], [2.088, 1.476, 1.044], [0.0, 10.334, 3.132], [6.264, 8.96, 3.132], [0.0, 4.429, 3.132], [6.264, 3.055, 3.132], [4.176, 10.334, 3.132], [2.088, 8.96, 3.132], [4.176, 4.429, 3.132], [2.088, 3.055, 3.132], [0.0, 11.708, 5.22], [6.264, 7.381, 5.22], [0.0, 5.803, 5.22], [6.264, 1.476, 5.22], [4.176, 11.708, 5.22], [2.088, 7.381, 5.22], [4.176, 5.803, 5.22], [2.088, 1.476, 5.22], [8.346, 10.327, 7.297], [4.174, 4.422, 7.297], [4.171, 10.327, 7.297], [-0.002, 4.422, 7.297], [6.261, 8.953, 7.316], [2.085, 8.953, 7.316], [6.26, 3.048, 7.316], [2.084, 3.048, 7.316], [4.182, 5.8, 9.37], [0.006, 5.8, 9.37], [8.333, 11.705, 9.37], [4.158, 11.705, 9.37], [6.272, 7.377, 9.414], [2.096, 7.377, 9.414], [6.243, 1.471, 9.414], [2.067, 1.471, 9.414], [4.157, 4.428, 11.449], [8.333, 4.428, 11.449], [0.001, 10.333, 11.45], [4.177, 10.333, 11.45], [6.261, 3.056, 11.51], [2.086, 3.056, 11.51], [2.073, 8.961, 11.51], [6.249, 8.961, 11.51], [3.937, 5.747, 13.538], [8.113, 5.747, 13.538], [0.219, 11.652, 13.539], [4.394, 11.652, 13.539], [6.475, 1.445, 13.592], [2.299, 1.445, 13.592], [1.856, 7.35, 13.592], [6.032, 7.35, 13.592], [4.138, 4.458, 15.643], [-0.038, 4.458, 15.643], [8.355, 10.366, 15.644], [4.179, 10.365, 15.644], [6.079, 2.875, 15.75], [1.904, 2.875, 15.75], [2.239, 8.783, 15.75], [6.414, 8.783, 15.75], [5.028, 5.612, 17.756], [0.852, 5.612, 17.756], [7.459, 11.517, 17.756], [3.283, 11.517, 17.756], [7.103, 7.434, 17.793], [5.382, 1.528, 17.792], [1.207, 1.528, 17.792], [2.928, 7.434, 17.793], [0.996, 9.498, 17.947], [5.171, 9.498, 17.947], [3.139, 3.595, 17.948], [7.315, 3.595, 17.948], [3.104, 9.517, 19.474], [7.28, 9.517, 19.474], [5.502, 11.471, 19.49], [3.426, 1.586, 19.459], [1.326, 11.471, 19.49], [7.602, 1.586, 19.459], [5.206, 3.61, 19.474], [2.807, 5.567, 19.49], [1.03, 3.61, 19.474], [6.983, 5.567, 19.49], [4.882, 7.49, 19.46], [0.706, 7.49, 19.46], [2.874, 7.539, 21.027], [7.05, 7.539, 21.027], [5.182, 9.46, 21.046], [3.358, 11.464, 21.05], [1.006, 9.46, 21.046], [7.534, 11.464, 21.05], [5.433, 1.633, 21.027], [3.126, 3.556, 21.046], [1.258, 1.633, 21.027], [7.302, 3.556, 21.046], [4.95, 5.558, 21.05], [0.775, 5.558, 21.05], [3.174, 7.574, 23.514], [7.35, 7.574, 23.514], [5.002, 9.507, 23.552], [2.848, 11.487, 23.48], [0.826, 9.507, 23.552], [7.024, 11.487, 23.48], [5.137, 1.669, 23.514], [3.31, 3.601, 23.552], [0.962, 1.669, 23.514], [7.486, 3.601, 23.552], [5.46, 5.583, 23.48], [1.285, 5.583, 23.48], [2.852, 9.56, 25.08], [7.027, 9.56, 25.08], [4.858, 11.483, 25.081], [3.007, 1.598, 25.079], [0.682, 11.483, 25.081], [7.182, 1.598, 25.079], [5.46, 3.656, 25.079], [3.449, 5.578, 25.081], [1.285, 3.656, 25.079], [7.625, 5.577, 25.081], [5.304, 7.503, 25.08], [1.128, 7.503, 25.08]]}}, {"contact_face": "(001)", "contact_strains_percent": [-0.5, -6.2], "area_angstrom2": 74.0, "formula": "As18Cu20Ga91Sb21", "electron_barrier_eV": 0.24, "hole_barrier_eV": 0.17, "interface_energy_J_per_m2": 0.68, "k_mesh": [4, 2, 1], "largest_force_eV_per_angstrom": 0.034, "relaxation_settled": true, "thickest_mixed_layer_angstrom": 0.0, "contact_atoms": 72, "contact_atoms_over_3.6_angstrom_from_the_semiconductors": 60, "structure_from_the_learned_potential": {"lattice_angstrom": [[0.0, 5.905, 0.0], [-12.527, 0.0, 0.0], [-2.952, -2.39, 43.031]], "species": ["Ga", "Ga", "Ga", "Ga", "Ga", "Ga", "Ga", "Ga", "Ga", "Ga", "Ga", "Ga", "Ga", "Ga", "Ga", "Ga", "Ga", "Sb", "Ga", "Ga", "Sb", "Sb", "As", "As", "As", "Ga", "Ga", "Ga", "Ga", "Ga", "Ga", "Sb", "Sb", "Sb", "As", "Ga", "As", "Ga", "As", "Ga", "Ga", "Sb", "Ga", "Sb", "Ga", "Sb", "As", "Ga", "As", "Ga", "As", "Ga", "Ga", "Sb", "Ga", "Sb", "Ga", "Sb", "As", "Ga", "As", "Ga", "As", "Ga", "Ga", "Sb", "Ga", "Sb", "Ga", "Sb", "As", "As", "As", "Ga", "Ga", "Ga", "Ga", "Ga", "Ga", "Sb", "Sb", "Sb", "As", "As", "As", "Ga", "Ga", "Ga", "Ga", "Ga", "Ga", "Sb", "Sb", "Sb", "Ga", "Ga", "Ga", "Ga", "Ga", "Ga", "Ga", "Ga", "Ga", "Ga", "Ga", "Ga", "Ga", "Ga", "Ga", "Ga", "Cu", "Cu", "Cu", "Cu", "Cu", "Cu", "Cu", "Cu", "Cu", "Cu", "Ga", "Ga", "Ga", "Ga", "Ga", "Ga", "Ga", "Ga", "Ga", "Ga", "Ga", "Ga", "Ga", "Ga", "Ga", "Ga", "Ga", "Ga", "Ga", "Ga", "Cu", "Cu", "Cu", "Cu", "Cu", "Cu", "Cu", "Cu", "Cu", "Cu"], "cartesian_positions_angstrom": [[-0.834, 4.4, -15.856], [-9.507, 3.037, -15.839], [-7.043, 4.259, -15.848], [-3.416, 3.162, -15.803], [-5.901, 1.823, -15.782], [-4.531, 5.572, -15.728], [-12.064, 1.957, -15.659], [-2.012, 0.833, -15.65], [-10.883, 5.458, -15.586], [-8.418, 0.643, -15.605], [-1.841, 2.738, -13.812], [-8.461, 4.585, -13.694], [-10.647, 2.903, -13.605], [-6.139, 3.054, -13.626], [-4.102, 4.415, -13.53], [-12.458, 4.575, -13.491], [-4.105, 5.79, -11.488], [-6.282, 1.416, -11.575], [-8.36, 5.722, -11.475], [-0.042, 5.845, -11.416], [-2.088, 1.556, -11.472], [-10.415, 1.434, -11.473], [-8.334, 4.408, -9.379], [-4.189, 4.458, -9.38], [-12.516, 4.463, -9.356], [-6.25, 3.02, -9.461], [-10.436, 3.07, -9.413], [-2.088, 3.131, -9.383], [-8.342, 5.804, -7.306], [-4.183, 5.811, -7.294], [-12.523, 5.823, -7.282], [-6.261, 1.488, -7.325], [-2.092, 1.487, -7.323], [-10.431, 1.484, -7.317], [-8.351, 4.429, -5.22], [-10.439, 3.055, -5.22], [-4.176, 4.429, -5.22], [-6.264, 3.055, -5.22], [-12.527, 4.429, -5.22], [-2.088, 3.055, -5.22], [-8.351, 5.803, -3.132], [-10.439, 1.476, -3.132], [-4.176, 5.803, -3.132], [-6.264, 1.476, -3.132], [-12.527, 5.803, -3.132], [-2.088, 1.476, -3.132], [-8.351, 4.429, -1.044], [-10.439, 3.055, -1.044], [-4.176, 4.429, -1.044], [-6.264, 3.055, -1.044], [-12.527, 4.429, -1.044], [-2.088, 3.055, -1.044], [-8.351, 5.803, 1.044], [-10.439, 1.476, 1.044], [-4.176, 5.803, 1.044], [-6.264, 1.476, 1.044], [-12.527, 5.803, 1.044], [-2.088, 1.476, 1.044], [-8.351, 4.429, 3.132], [-10.439, 3.055, 3.132], [-4.176, 4.429, 3.132], [-6.264, 3.055, 3.132], [-12.527, 4.429, 3.132], [-2.088, 3.055, 3.132], [-8.351, 5.803, 5.22], [-10.439, 1.476, 5.22], [-4.176, 5.803, 5.22], [-6.264, 1.476, 5.22], [-12.527, 5.803, 5.22], [-2.088, 1.476, 5.22], [-8.353, 4.423, 7.297], [-4.178, 4.422, 7.294], [-0.0, 4.427, 7.302], [-6.266, 3.047, 7.314], [-2.085, 3.051, 7.31], [-10.442, 3.049, 7.313], [-4.177, 5.812, 9.36], [-8.363, 5.8, 9.373], [-12.524, 5.796, 9.39], [-2.086, 1.475, 9.405], [-6.272, 1.477, 9.416], [-10.442, 1.477, 9.413], [-4.174, 4.455, 11.439], [-8.372, 4.449, 11.46], [-12.519, 4.397, 11.461], [-6.272, 3.119, 11.472], [-2.096, 3.059, 11.496], [-10.433, 3.011, 11.542], [-4.226, 5.828, 13.504], [-0.016, 5.709, 13.553], [-8.294, 5.776, 13.568], [-6.273, 1.536, 13.558], [-2.073, 1.417, 13.552], [-10.467, 1.403, 13.651], [-4.113, 4.551, 15.577], [-8.301, 4.398, 15.607], [-10.339, 3.034, 15.702], [-2.289, 2.891, 15.679], [-0.129, 4.568, 15.766], [-6.041, 2.726, 15.893], [-0.098, 0.618, 17.688], [-2.567, 5.44, 17.672], [-6.212, 0.817, 17.735], [-3.744, 1.945, 17.726], [-8.724, 5.552, 17.809], [-10.099, 1.802, 17.86], [-7.614, 3.139, 17.884], [-11.249, 4.234, 17.92], [-1.193, 3.017, 17.928], [-5.044, 4.383, 17.94], [-6.891, 4.945, 19.592], [-5.624, 2.584, 19.619], [-4.371, 6.169, 19.639], [-9.405, 3.697, 19.6], [-8.114, 1.368, 19.58], [-0.676, 4.819, 19.64], [-11.931, 2.413, 19.601], [-10.697, 5.995, 19.596], [-3.13, 3.696, 19.557], [-1.904, 1.23, 19.624], [-6.266, 0.804, 21.294], [-5.026, 4.35, 21.307], [-3.752, 1.979, 21.325], [-8.772, 5.481, 21.288], [-7.522, 3.144, 21.333], [-12.548, 0.673, 21.311], [-11.286, 4.225, 21.311], [-10.024, 1.89, 21.255], [-2.543, 5.424, 21.318], [-1.262, 3.04, 21.298], [-6.268, 0.776, 23.796], [-5.009, 4.339, 23.814], [-3.764, 1.975, 23.82], [-8.772, 5.426, 23.816], [-7.518, 3.111, 23.844], [-12.523, 0.67, 23.805], [-11.287, 4.207, 23.801], [-10.029, 1.86, 23.763], [-2.481, 5.513, 23.801], [-1.275, 3.054, 23.788], [-6.867, 4.907, 25.532], [-5.635, 2.58, 25.525], [-4.368, 6.115, 25.496], [-9.443, 3.631, 25.5], [-8.163, 1.318, 25.503], [-0.638, 4.767, 25.488], [-11.938, 2.447, 25.47], [-10.669, 5.956, 25.495], [-3.112, 3.795, 25.47], [-1.865, 1.333, 25.556]]}, "structure_relaxed_in_r2scan": {"lattice_angstrom": [[0.0, 5.905, 0.0], [-12.527, 0.0, 0.0], [-2.96, -2.39, 43.065]], "species": ["Ga", "Ga", "Ga", "Ga", "Ga", "Ga", "Ga", "Ga", "Ga", "Ga", "Ga", "Ga", "Ga", "Ga", "Ga", "Ga", "Ga", "Sb", "Ga", "Ga", "Sb", "Sb", "As", "As", "As", "Ga", "Ga", "Ga", "Ga", "Ga", "Ga", "Sb", "Sb", "Sb", "As", "Ga", "As", "Ga", "As", "Ga", "Ga", "Sb", "Ga", "Sb", "Ga", "Sb", "As", "Ga", "As", "Ga", "As", "Ga", "Ga", "Sb", "Ga", "Sb", "Ga", "Sb", "As", "Ga", "As", "Ga", "As", "Ga", "Ga", "Sb", "Ga", "Sb", "Ga", "Sb", "As", "As", "As", "Ga", "Ga", "Ga", "Ga", "Ga", "Ga", "Sb", "Sb", "Sb", "As", "As", "As", "Ga", "Ga", "Ga", "Ga", "Ga", "Ga", "Sb", "Sb", "Sb", "Ga", "Ga", "Ga", "Ga", "Ga", "Ga", "Ga", "Ga", "Ga", "Ga", "Ga", "Ga", "Ga", "Ga", "Ga", "Ga", "Cu", "Cu", "Cu", "Cu", "Cu", "Cu", "Cu", "Cu", "Cu", "Cu", "Ga", "Ga", "Ga", "Ga", "Ga", "Ga", "Ga", "Ga", "Ga", "Ga", "Ga", "Ga", "Ga", "Ga", "Ga", "Ga", "Ga", "Ga", "Ga", "Ga", "Cu", "Cu", "Cu", "Cu", "Cu", "Cu", "Cu", "Cu", "Cu", "Cu"], "cartesian_positions_angstrom": [[-0.839, 4.426, -15.896], [-9.517, 3.029, -15.863], [-7.02, 4.249, -15.884], [-3.423, 3.15, -15.831], [-5.896, 1.822, -15.838], [-4.52, 5.594, -15.76], [-12.085, 1.947, -15.668], [-2.019, 0.821, -15.645], [-10.908, 5.5, -15.593], [-8.411, 0.663, -15.584], [-1.825, 2.728, -13.83], [-8.477, 4.62, -13.738], [-10.637, 2.878, -13.608], [-6.092, 3.025, -13.635], [-4.105, 4.472, -13.529], [-12.454, 4.584, -13.517], [-4.092, 5.795, -11.459], [-6.292, 1.4, -11.579], [-8.364, 5.695, -11.448], [-0.06, 5.835, -11.413], [-2.096, 1.581, -11.472], [-10.416, 1.42, -11.478], [-8.336, 4.388, -9.363], [-4.194, 4.46, -9.366], [-12.516, 4.467, -9.347], [-6.249, 3.01, -9.458], [-10.444, 3.058, -9.41], [-2.088, 3.136, -9.375], [-8.342, 5.804, -7.3], [-4.184, 5.812, -7.284], [-12.524, 5.824, -7.275], [-6.262, 1.484, -7.322], [-2.093, 1.485, -7.326], [-10.433, 1.479, -7.315], [-8.351, 4.429, -5.22], [-10.439, 3.055, -5.22], [-4.176, 4.429, -5.22], [-6.264, 3.055, -5.22], [-12.527, 4.429, -5.22], [-2.088, 3.055, -5.22], [-8.351, 5.803, -3.132], [-10.439, 1.476, -3.132], [-4.176, 5.803, -3.132], [-6.264, 1.476, -3.132], [-12.527, 5.803, -3.132], [-2.088, 1.476, -3.132], [-8.351, 4.429, -1.044], [-10.439, 3.055, -1.044], [-4.176, 4.429, -1.044], [-6.264, 3.055, -1.044], [-12.527, 4.429, -1.044], [-2.088, 3.055, -1.044], [-8.351, 5.803, 1.044], [-10.439, 1.476, 1.044], [-4.176, 5.803, 1.044], [-6.264, 1.476, 1.044], [-12.527, 5.803, 1.044], [-2.088, 1.476, 1.044], [-8.351, 4.429, 3.132], [-10.439, 3.055, 3.132], [-4.176, 4.429, 3.132], [-6.264, 3.055, 3.132], [-12.527, 4.429, 3.132], [-2.088, 3.055, 3.132], [-8.351, 5.803, 5.22], [-10.439, 1.476, 5.22], [-4.176, 5.803, 5.22], [-6.264, 1.476, 5.22], [-12.527, 5.803, 5.22], [-2.088, 1.476, 5.22], [-8.351, 4.42, 7.29], [-4.177, 4.42, 7.288], [0.0, 4.427, 7.296], [-6.264, 3.046, 7.313], [-2.083, 3.053, 7.309], [-10.442, 3.054, 7.31], [-4.17, 5.815, 9.343], [-8.36, 5.805, 9.354], [-12.52, 5.8, 9.376], [-2.083, 1.474, 9.399], [-6.267, 1.476, 9.414], [-10.436, 1.478, 9.402], [-4.163, 4.46, 11.418], [-8.366, 4.458, 11.44], [-12.514, 4.384, 11.434], [-6.265, 3.134, 11.458], [-2.091, 3.048, 11.498], [-10.422, 3.009, 11.531], [-4.225, 5.827, 13.482], [-0.002, 5.691, 13.516], [-8.266, 5.79, 13.538], [-6.258, 1.571, 13.55], [-2.058, 1.417, 13.568], [-10.459, 1.393, 13.636], [-4.112, 4.587, 15.586], [-8.333, 4.455, 15.603], [-10.327, 3.009, 15.694], [-2.269, 2.914, 15.682], [-0.128, 4.621, 15.794], [-6.058, 2.748, 15.895], [-0.082, 0.634, 17.655], [-2.567, 5.463, 17.703], [-6.216, 0.802, 17.696], [-3.743, 1.91, 17.707], [-8.725, 5.582, 17.825], [-10.111, 1.804, 17.889], [-7.631, 3.128, 17.901], [-11.23, 4.23, 17.962], [-1.206, 2.995, 17.956], [-5.038, 4.395, 17.952], [-6.897, 4.94, 19.594], [-5.611, 2.567, 19.606], [-4.37, 6.16, 19.68], [-9.398, 3.708, 19.61], [-8.09, 1.36, 19.606], [-0.677, 4.826, 19.623], [-11.932, 2.406, 19.628], [-10.708, 6.012, 19.624], [-3.147, 3.685, 19.547], [-1.901, 1.217, 19.658], [-6.254, 0.792, 21.299], [-5.039, 4.321, 21.309], [-3.742, 1.984, 21.341], [-8.781, 5.483, 21.302], [-7.524, 3.148, 21.324], [-12.551, 0.669, 21.324], [-11.293, 4.226, 21.315], [-10.01, 1.909, 21.276], [-2.549, 5.401, 21.326], [-1.268, 3.05, 21.292], [-6.27, 0.774, 23.801], [-5.001, 4.329, 23.823], [-3.758, 1.96, 23.849], [-8.764, 5.441, 23.836], [-7.534, 3.107, 23.84], [-12.53, 0.697, 23.833], [-11.305, 4.21, 23.81], [-10.02, 1.854, 23.784], [-2.478, 5.523, 23.812], [-1.277, 3.054, 23.802], [-6.845, 4.9, 25.524], [-5.654, 2.569, 25.524], [-4.366, 6.106, 25.515], [-9.465, 3.635, 25.495], [-8.144, 1.328, 25.525], [-0.633, 4.768, 25.487], [-11.935, 2.456, 25.518], [-10.68, 5.948, 25.496], [-3.113, 3.801, 25.461], [-1.87, 1.334, 25.589]]}}], "notes_on_the_results": {"notes": ["at electron barriers under 0.19 eV the Fermi level is inside r²SCAN's own conduction band, whose electrons may hold the barrier up", "the search could add or remove atoms at the chemical potentials given, as if from a reservoir, and the interface energy includes what that gained; had the two crystals been their only source, with pure elements left over or the alloy's proportions shifted, the same cells would give 0.63 J/m², or less if those elements reacted in turn"]}, "run_times": ["structure search with the learned potential PET-MAD, 4 runs (94 to 200 atoms): 367 to 759 s each on 16 vCPUs (Intel Xeon).", "r²SCAN relaxation of a contact's cell in our DFT code, 2 runs (94 to 106 atoms): 46 to 97 s each on 16 vCPUs (AMD EPYC, Intel Xeon).", "r²SCAN single point of a contact's cell in our DFT code, 2 runs (94 to 106 atoms): 81 to 132 s each on 16 vCPUs (AMD EPYC, Intel Xeon).", "r²SCAN single point of the bulk semiconductor in our DFT code (4 atoms): 6 s on 16 vCPUs (Intel Xeon).", "r²SCAN single points of the bulk references in our DFT code, 6 runs (1 to 4 atoms): 3 to 9 s each on 8 vCPUs (AMD EPYC, Intel Xeon).", "r²SCAN relaxation of a contact's cell in our DFT code, 2 runs (150 to 200 atoms): 149 to 178 s each on 32 vCPUs (AMD EPYC).", "r²SCAN single point of a contact's cell in our DFT code (200 atoms): 108 s on 60 vCPUs (AMD EPYC).", "r²SCAN single point of a contact's cell in our DFT code (150 atoms): 86 s on 32 vCPUs (Intel Xeon)."]}